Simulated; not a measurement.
{"formula": "NaCuC2", "space_group": "P4/mmm", "property": "spin–orbit splittings at the band edges", "method": {"name": "r²SCAN with spin–orbit coupling", "program": "dft", "known_error": "In our tests on 11 semiconductors with no atom heavier than tellurium, r²SCAN's split-off energies were typically 5% under the measured ones (in Carrier and Wei, arXiv:cond-mat/0403409), while its gaps are usually too narrow, and its spin splittings have had only one test against measurement (Sakano et al., arXiv:1205.3005)."}, "notes": ["The bands, and so the gap, were made self-consistent with spin–orbit coupling, with no atom moved.", "The crystal has an inversion, which with time reversal keeps every level twofold, so no band's spins are split.", "The remaining notes are on the crystal's structure and ground state.", "In an intermetallic compound, boride, carbide or silicide of a transition metal, the gap in r²SCAN can be too wide as well as too narrow."], "values": {"r²SCAN_gap_without_the_coupling_eV": 1.05, "r²SCAN_gap_with_the_coupling_eV": 1.05, "valence_top_at": "M", "conduction_bottom_at": "R", "valence_spin_splitting_meV": 0, "valence_spin_splitting_coefficient_α_eV_Å": 0, "conduction_spin_splitting_meV": 0, "conduction_spin_splitting_coefficient_α_eV_Å": 0}, "structure": {"cell": {"a": 3.725, "c": 4.913}, "sites": [["Na", "1a", 0, 0, 0], ["Cu", "1d", 0.5, 0.5, 0.5], ["C", "2h", 0.5, 0.5, 0.1266]], "relaxed_in": "r²SCAN", "starting_structure": "a calculated one from the Materials Cloud three-dimensional crystals database, as copied in the data set Massive Atomic Diversity"}, "ground_state": {"method": "r²SCAN", "program": "dft", "energy_above_hull_meV_per_atom": 283, "magnetic_order": "none"}, "notes_on_the_results": {"notes": ["Without the coupling, neither edge is a threefold level that lies clear of the other bands, so no split-off energy is given."]}, "run_times": {"this_property": ["r²SCAN+SOC single point with band energies (4 atoms, 150 k-points, with a search for the band edges over many further k-points): 6 s on 4 vCPUs (AMD EPYC)."]}}